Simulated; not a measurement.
{"formula": "Sc2IrIn8", "space_group": "P4/mmm", "property": "Mössbauer parameters", "of": {"nucleus": "193Ir"}, "method": {"name": "r²SCAN", "program": "dft", "known_error": "These runs use's own PAW data, which differ from the ground state's."}, "notes": ["Spin–orbit coupling is left out, which can move the gradients at and beside Ir and In. In our tests it moved some heavy elements' by next to nothing, and Bi's in Bi₂Se₃ by over half."], "values": {"sites": {"Ir": {"isomer_shift_mm_per_s": -0.74, "quadrupole_splitting_mm_per_s": 0.87, "Vzz_1e21_V_per_m2": 5.65, "asymmetry": 0, "Vzz_axis": "along c"}}}, "structure": {"cell": {"a": 4.553, "c": 11.797}, "sites": [["Sc", "2g", 0, 0, 0.311], ["Ir", "1a", 0, 0, 0], ["In", "2e", 0, 0.5, 0.5], ["In", "2h", 0.5, 0.5, 0.31], ["In", "4i", 0, 0.5, 0.1279]], "relaxed_in": "r²SCAN", "starting_structure": "a calculated one from the Alexandria database"}, "ground_state": {"method": "r²SCAN", "program": "dft", "energy_above_hull_meV_per_atom": 0, "magnetic_order": "none"}, "notes_on_the_results": {"notes": ["The parameters are for atoms at rest. Velocities are for the γ ray of 73 keV. The splitting has the sign of eQVzz, for the ground level's tabulated quadrupole moment Q of +751 mb (Stone, IAEA, INDC(NDS)-0833, 2021).", "At Ir, a coarser mesh of k-points changes the quadrupole splitting by 0.07 mm/s.", "By Löwdin's projections in the DFT code, Ir's d orbitals hold 8.26 electrons, and dxy + dx²−y² − (dxz + dyz)/2 − dz² is +0.01, with z along the axis of Vzz. These counts move charge from anions to cations, so they compare only between sites with like neighbours, and to about 0.03 electron. A positive imbalance makes Vzz more positive, but uneven p orbitals, which aren't counted, often outweigh it.", "The isomer shift is against Ir metal, from the density at the nucleus by a straight line that is fitted to the measured shifts of 7 sites. So few sites make the known error itself unsure, and five of them are complex ions, which we calculated in salts of our own choice."]}, "run_times": {"this_property": ["r²SCAN single point with electric field gradients (11 atoms, 768 k-points): 33 s on 4 vCPUs (Intel Xeon).", "r²SCAN single point with electric field gradients on a coarser k-mesh as a check (11 atoms, 384 k-points): 37 s on 4 vCPUs (Intel Xeon).", "r²SCAN single point (11 atoms, 384 k-points): 30 s on 4 vCPUs (AMD EPYC).", "Together these used 6.7 vCPU-minutes."]}}